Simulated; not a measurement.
{"material": "amorphous Hf₄₆La₃₉Ta₁₅ oxide", "family": "optical oxide films and glasses", "design": {"base": "Hf", "second": "Ta", "second_percent": 15, "third": "La", "third_percent": 39, "fourth": null, "fourth_percent": 0}, "nominal_atomic_percent": {"Hf": 15.97, "La": 13.54, "O": 65.28, "Ta": 5.21}, "method": "One cell of this glass, which learned potentials quenched from the melt and DFT then relaxed. One cell's values scatter about the glass's. Springs kept the hot anions from pairing. So fast a quench leaves more disorder than a real glass has, and the composition may really crystallise or unmix. VASP then calculated the cells in r²SCAN+rVV10 at one k-point, without spin. A cell counts as relaxed if no force is over 0.15 eV/Å. A learned potential proposes how the ions follow a strain or a field, and directions in which it slides are pinned. That can leave one cell's modulus a fifth too high. The moduli are Voigt's averages, an upper bound. Neighbours are counted within 1.32 times the cation's usual distance to its three nearest anions, and their means are over the cations. The mean bond length averages each kind of bond's median. The formation energy is from the elements' crystals and molecules, whose runs had their own cutoff and k-meshes, with no correction. The electrons' responses are plain r²SCAN's. The spectrum is of independent electrons on a finer mesh, with the empty bands raised by HSE06's shift. Tauc's line is fitted where α is 30,000 to 200,000 per cm, and no gap is given where it ends well below the cells' lowest transitions. The index is at 633 nm, from ε∞ in a finite field, with that spectrum's dispersion.", "check_against_measurements": {"summary": "Against measurements on dense films and bulk glasses of oxides and oxynitrides, this method's mean error, and its root-mean-square error in a change, were: density 1% low and 5% (45 cases); Young's modulus 18% low and 21% (29 cases); index 1% high and 3% (34 cases); dielectric constant κ 3% low and 37% (76 cases); Tauc gap 13% low and 23% (31 cases, and 1 with no value). Over amorphous materials of all sorts, they were 1% high and 2% for 50 bond lengths, and 1% high and 13% for 53 coordination numbers. No formation energy or thermal conductivity was compared.", "properties": {"density": {"bar": "met", "least_change_taken_as_resolved": "12%"}, "Young's modulus": {"bar": "missed, with an error in a change of 21% (23% among films), against a bar of 11% and 64% for predicting no change", "least_change_taken_as_resolved": "26%"}, "refractive index": {"bar": "missed, with an error in a change of 4.1% among films, against a bar of 3.5% and 19% for predicting no change", "least_change_taken_as_resolved": "7%"}, "dielectric constant κ": {"bar": "missed, with an error in a change of 37% (45% among films), against a bar of 15% and 90% for predicting no change", "least_change_taken_as_resolved": "57%"}, "Tauc gap": {"bar": "missed, with an error in a change of 23%, against a bar of 9% and 39% for predicting no change", "least_change_taken_as_resolved": "26%"}, "mean bond length": {"bar": "missed, with an error in a change of 2.7% among films, against a bar of 2% and 22% for predicting no change", "least_change_taken_as_resolved": "4%"}, "mean coordination number": {"bar": "missed, with an error in a change of 13% (15% among films), against a bar of 10% and 69% for predicting no change", "least_change_taken_as_resolved": "17%"}}}, "known_limit": "In the comparison with measurements, five of nine films with much La or Zr had a calculated κ of 1.6 to 1.8 times the measured one, though two of LaLuO₃ had a third too little. So a rise in κ that comes from adding either may not be real.", "atoms_in_the_cell": {"Hf": 16, "La": 15, "O": 67, "Ta": 5}, "density_g_per_cm3": 7.545, "youngs_modulus_gpa": 86.307, "mean_coordination": 6.222, "mean_bond_length_angstrom": 2.252, "formation_energy_ev_per_atom": -3.652, "bulk_modulus_gpa": 87.511, "shear_modulus_gpa": 32.309, "failures": [], "structure_from_the_learned_potential": {"cubic_cell_side_angstrom": 11.551, "positions_angstrom": {"Hf": [[7.475, 0.482, 8.523], [1.095, 7.674, 5.244], [0.263, 5.41, 10.864], [2.911, 10.456, 0.248], [0.891, 2.739, 7.091], [0.921, 10.528, 2.843], [8.623, 9.099, 2.688], [1.862, 2.652, 11.374], [3.015, 4.909, 9.082], [6.912, 8.904, 6.573], [10.241, 2.886, 9.501], [8.846, 9.863, 10.832], [7.483, 6.022, 4.556], [11.237, 8.288, 0.72], [5.379, 1.822, 10.529], [4.284, 4.625, 0.571]], "La": [[0.424, 11.487, 9.672], [4.371, 2.425, 6.558], [10.335, 4.96, 3.115], [8.851, 2.693, 5.906], [9.684, 1.513, 1.305], [5.196, 7.875, 10.085], [3.748, 1.405, 2.92], [2.413, 10.818, 6.111], [8.368, 6.124, 0.036], [4.643, 7.915, 2.836], [1.408, 8.02, 8.83], [4.362, 6.92, 6.421], [6.253, 10.767, 1.013], [2.408, 4.745, 3.582], [9.597, 5.843, 7.56]], "O": [[4.378, 9.101, 0.473], [0.617, 2.297, 9.181], [9.748, 7.896, 8.97], [5.619, 0.05, 3.101], [11.271, 7.635, 6.812], [5.552, 8.463, 7.907], [4.924, 4.689, 7.787], [7.062, 9.085, 10.639], [8.666, 10.719, 1.1], [1.626, 0.693, 0.05], [10.739, 9.173, 2.565], [3.389, 6.822, 8.663], [6.957, 10.931, 6.888], [7.706, 4.245, 7.638], [2.257, 1.226, 7.184], [6.765, 3.387, 10.27], [1.676, 0.665, 4.168], [3.917, 3.165, 4.418], [10.722, 6.191, 0.94], [9.148, 8.257, 0.588], [4.773, 5.381, 10.31], [5.557, 6.423, 4.305], [0.545, 3.304, 2.74], [1.303, 9.46, 1.135], [2.35, 9.986, 9.921], [8.605, 7.107, 3.334], [4.394, 0.383, 0.019], [7.212, 4.134, 3.66], [10.889, 9.655, 10.783], [7.475, 1.727, 1.824], [11.201, 0.508, 2.715], [11.526, 3.405, 11.416], [8.84, 1.838, 8.274], [8.973, 9.076, 6.285], [3.711, 5.958, 1.867], [5.649, 9.266, 5.124], [5.702, 1.545, 8.517], [6.722, 8.733, 2.118], [6.835, 1.53, 5.347], [9.039, 10.511, 8.781], [1.075, 3.388, 5.173], [2.895, 6.94, 4.577], [2.435, 8.406, 6.669], [7.902, 10.438, 4.048], [2.253, 4.791, 11.058], [2.915, 10.827, 2.345], [3.616, 2.86, 10.172], [7.305, 6.897, 6.353], [11.108, 1.506, 5.917], [0.412, 6.194, 4.082], [1.104, 9.504, 4.534], [10.62, 3.671, 7.58], [9.169, 5.036, 5.321], [2.521, 3.922, 7.405], [9.904, 4.899, 9.973], [0.219, 10.133, 7.718], [9.866, 2.581, 3.781], [4.446, 0.252, 5.452], [7.022, 0.372, 10.476], [6.315, 5.235, 1.083], [2.88, 3.198, 1.437], [0.972, 5.598, 8.963], [8.76, 4.021, 1.245], [10.067, 1.167, 10.593], [0.945, 7.317, 11.025], [7.187, 6.281, 9.487], [5.358, 2.868, 0.982]], "Ta": [[10.109, 9.2, 7.699], [6.457, 4.662, 8.93], [6.314, 11.357, 4.835], [0.162, 1.976, 4.103], [7.042, 3.554, 1.891]]}}, "structure_relaxed_by_dft": {"cubic_cell_side_angstrom": 11.503, "positions_angstrom": {"Hf": [[7.44, 0.489, 8.486], [1.087, 7.62, 5.239], [0.246, 5.379, 10.819], [2.921, 10.405, 0.266], [0.877, 2.729, 7.056], [0.92, 10.466, 2.838], [8.606, 9.071, 2.683], [1.843, 2.643, 11.348], [2.987, 4.877, 9.03], [6.888, 8.884, 6.514], [10.189, 2.875, 9.461], [8.842, 9.853, 10.769], [7.448, 5.989, 4.52], [11.207, 8.252, 0.724], [5.359, 1.819, 10.5], [4.25, 4.625, 0.568]], "La": [[0.464, 11.453, 9.625], [4.351, 2.415, 6.529], [10.285, 4.941, 3.099], [8.812, 2.7, 5.882], [9.664, 1.529, 1.283], [5.184, 7.851, 10.038], [3.71, 1.375, 2.899], [2.402, 10.745, 6.103], [8.318, 6.135, 0.043], [4.596, 7.919, 2.819], [1.405, 7.996, 8.806], [4.374, 6.877, 6.397], [6.256, 10.728, 1.015], [2.404, 4.722, 3.565], [9.509, 5.841, 7.557]], "O": [[4.391, 9.05, 0.459], [0.626, 2.295, 9.158], [9.699, 7.884, 8.966], [5.632, 0.117, 3.076], [11.213, 7.597, 6.804], [5.538, 8.447, 7.864], [4.888, 4.667, 7.737], [7.069, 9.029, 10.606], [8.658, 10.676, 1.116], [1.618, 0.684, 0.115], [10.714, 9.126, 2.57], [3.374, 6.793, 8.64], [6.917, 10.895, 6.859], [7.655, 4.21, 7.585], [2.222, 1.206, 7.181], [6.771, 3.363, 10.255], [1.655, 0.632, 4.136], [3.896, 3.137, 4.393], [10.685, 6.163, 0.945], [9.134, 8.241, 0.586], [4.764, 5.334, 10.245], [5.526, 6.396, 4.265], [0.543, 3.261, 2.69], [1.313, 9.417, 1.124], [2.375, 9.95, 9.883], [8.579, 7.058, 3.292], [4.373, 0.401, 0.075], [7.183, 4.101, 3.651], [10.88, 9.623, 10.725], [7.445, 1.714, 1.765], [11.127, 0.481, 2.705], [11.444, 3.369, 11.364], [8.801, 1.84, 8.232], [8.942, 9.039, 6.245], [3.663, 5.975, 1.84], [5.591, 9.242, 5.082], [5.677, 1.574, 8.485], [6.704, 8.691, 2.124], [6.788, 1.554, 5.376], [9.001, 10.484, 8.724], [1.042, 3.371, 5.132], [2.88, 6.879, 4.586], [2.426, 8.374, 6.651], [7.86, 10.382, 4.061], [2.234, 4.765, 11.017], [2.958, 10.684, 2.384], [3.582, 2.835, 10.132], [7.254, 6.87, 6.315], [11.043, 1.493, 5.897], [0.411, 6.175, 4.04], [1.1, 9.435, 4.519], [10.574, 3.669, 7.564], [9.137, 5.032, 5.298], [2.496, 3.919, 7.337], [9.835, 4.887, 9.941], [0.241, 10.108, 7.674], [9.804, 2.557, 3.741], [4.414, 0.249, 5.414], [6.981, 0.367, 10.434], [6.28, 5.236, 1.081], [2.886, 3.205, 1.447], [0.955, 5.556, 8.92], [8.73, 4.022, 1.226], [10.01, 1.117, 10.52], [0.953, 7.272, 10.982], [7.178, 6.245, 9.425], [5.332, 2.871, 0.958]], "Ta": [[10.079, 9.168, 7.664], [6.418, 4.622, 8.902], [6.273, 11.335, 4.821], [0.138, 1.947, 4.073], [7.012, 3.541, 1.87]]}}, "run_times": ["melt and quench on the learned potential PET-MAD-S 1.6 (with VASP's single points, to correct its pressure), 6 runs (98 to 103 atoms): 4,808 to 5,648 s each on 4 vCPUs (Intel Xeon).", "r²SCAN+rVV10 relaxation in VASP, 6 runs (98 to 103 atoms): 668 to 6,253 s each on 16 vCPUs (AMD EPYC).", "r²SCAN response to a field in VASP, 4 runs (98 to 101 atoms): 3,269 to 5,103 s each on 16 vCPUs (AMD EPYC).", "r²SCAN+rVV10 force constants in VASP, 4 runs (98 to 101 atoms): 1,169 to 1,906 s each on 16 vCPUs (AMD EPYC, Intel Xeon).", "r²SCAN+rVV10 elastic constants in VASP, 6 runs (98 to 103 atoms): 1,565 to 2,874 s each on 16 vCPUs (AMD EPYC, Intel Xeon).", "HSE06 levels in VASP, 4 runs (98 to 101 atoms): 478 to 561 s each on 16 vCPUs (AMD EPYC).", "r²SCAN optical spectrum in VASP, 4 runs (98 to 101 atoms): 991 to 1,657 s each on 16 vCPUs (AMD EPYC, Intel Xeon).", "r²SCAN response to a field in VASP (again, by damped steps, as the Born charges had missed their sum rule) (98 atoms): 5,458 s on 16 vCPUs (AMD EPYC)."]}